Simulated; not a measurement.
{"formula": "La2CoCuN", "space_group": "P4/mmm", "property": "relaxed structure and formation energy", "method": {"name": "r²SCAN", "program": "dft", "known_error": "On magnetic metals in our tests, it missed measured formation enthalpies by 0.08 eV per atom and volumes by 2% on average. Its competing phases and elements may have used any of our builds. Put on one zero, their energies agreed within 0.13 meV per atom in nine of ten, but about one magnetic run in fifty ended in another state."}, "notes": ["A learned potential took the relaxation's first steps, and DFT finished it. No distortion of lower symmetry was looked for, except any that an order of spins or orbitals brings, so the crystal may be unstable against one.", "The hull is built from a list of measured and predicted phases of these elements, in the same method. Most of those were relaxed by a learned potential and then loosely by DFT, which in a few left the potential's cell as it was.", "In our tests the cohesive energies of 22 transition metals missed by 0.4 eV per atom on average, and a compound carries its elements' errors in proportion.", "The states at the Fermi level are averaged over about 0.1 eV.", "Our list of phases has no other structure of this formula, so none was compared.", "r²SCAN can give a metal moments that are too large, or that the real one lacks, and can choose the wrong order."], "structure": {"cell": {"a": 5.209, "c": 3.644}, "sites": [["La", "2e", 0, 0.5, 0.5], ["Co", "1a", 0, 0, 0], ["Cu", "1c", 0.5, 0.5, 0], ["N", "1b", 0, 0, 0.5]], "relaxed_in": "r²SCAN", "before_relaxation": {"source": "a calculated one from the Alexandria database", "space_group": "P4/mmm", "cell": {"a": 5.234, "c": 3.594}, "sites": [["La", "2e", 0, 0.5, 0.5], ["Co", "1a", 0, 0, 0], ["Cu", "1c", 0.5, 0.5, 0], ["N", "1b", 0, 0, 0.5]]}}, "values": {"formation_energy_eV_per_atom": -0.573, "energy_above_hull_meV_per_atom": 114, "cohesive_energy_eV_per_atom": 4.83, "band_gap_eV": 0.0, "states_at_fermi_level_per_eV_per_atom": 0.6, "unenhanced_sommerfeld_coefficient_mJ_per_K2_per_mol_of_atoms": 1.42, "density_g_per_cm3": 6.96, "volume_Å3_per_atom": 19.78, "magnetic_order": "antiferromagnetic", "kind_of_order_is_decided_in_this_method": true, "net_moment_μB_per_formula_unit": 0.0, "dimensions_of_bonding": 3, "is_polar": false, "nearest_neighbours_Å": {"Co–N": 1.82, "La–N": 2.6, "La–Cu": 3.18}, "neighbours": {"La": "2 N at 2.60 Å (180° apart), 4 Co at 3.18 Å, 4 Cu at 3.18 Å and 6 La (2 at 3.64 and 4 at 3.68 Å)", "Co": "2 N at 1.82 Å (180° apart) and 8 La at 3.18 Å", "Cu": "8 La at 3.18 Å", "N": "2 Co at 1.82 Å (180° apart) and 4 La at 2.60 Å [NCo₂La₄ octahedron]"}, "shortest_distances_of_other_pairs_Å": {"Co–Co": 3.64, "Cu–Cu": 3.64, "Co–Cu": 3.68}, "lowest_mixture_of_other_formulas": [{"formula": "La4N3", "space_group": "R-3m", "share_of_atoms": 0.467, "formation_energy_eV_per_atom": -1.336, "structure_is_from": "OQMD"}, {"formula": "LaCu2", "space_group": "P6/mmm", "share_of_atoms": 0.3, "formation_energy_eV_per_atom": -0.195, "structure_is_from": "the Materials Project"}, {"formula": "LaCo13", "space_group": "Fm-3c", "share_of_atoms": 0.14, "formation_energy_eV_per_atom": -0.012, "structure_is_from": "the Materials Project"}, {"formula": "LaCo3", "space_group": "R-3m", "share_of_atoms": 0.093, "formation_energy_eV_per_atom": -0.036, "structure_is_from": "Alexandria"}], "energy_above_that_mixture_meV_per_atom": 114}, "notes_on_the_results": {"notes": ["The formation energy is relative to double hcp La, ferromagnetic fcc Co (lower in r²SCAN than its usual form), fcc Cu and N₂ molecules."]}, "run_times": {"relaxation_and_ground_state": ["The learned potential PET-OMat, first guess at the structure, which DFT may not use (5 atoms): 7 s on 4 vCPUs (AMD EPYC).", "r²SCAN single point, 11 runs: from 7 s (5 atoms, 432 k-points, light settings) to 34 s (10 atoms, 216 k-points, spin-polarised, light settings) on 4 vCPUs (Intel Xeon), summing to 3.9 min.", "r²SCAN single point, 2 runs (spin-polarised): 21 s (10 atoms, 420 k-points) and 30 s (20 atoms, 128 k-points, light settings) on 16 vCPUs (Intel Xeon).", "r²SCAN relaxation (5 atoms, 384 k-points, spin-polarised, 5 steps): 34 s on 4 vCPUs (Intel Xeon).", "r²SCAN relaxation, 3 runs (10 atoms, spin-polarised): from 25 s (180 k-points, 4 steps) to 34 s (200 k-points, 5 steps) on 16 vCPUs (Intel Xeon), summing to 85 s.", "r²SCAN single point with band energies (10 atoms, 420 k-points, bands at 225 k-points, spin-polarised): 44 s on 16 vCPUs (Intel Xeon).", "Together these used 66 vCPU-minutes."]}}